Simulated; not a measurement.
{"formula": "Zr2MoIr", "space_group": "Fm-3m", "property": "plasma frequency and Fermi velocity", "method": {"name": "r²SCAN", "program": "The DFT code and BoltzTraP2 26.3.1", "known_error": "In our tests on 28 metals, its plasma frequencies missed the measured ones by 13% in the median and were mostly too high, most of all in the magnets Fe and FeSn, at 1.7 and 2.6 times the measured."}, "notes": ["BoltzTraP2 interpolated the bands from 256 irreducible k-points. The sums over the Fermi surface are at 300 K, without spin–orbit coupling. The plasma frequency is Drude's, unscreened. All electrons are taken to have one mean free path λ, which isn't calculated. Correlations that make electrons heavier are left out."], "values": {"plasma_frequency_eV": 5.56, "rms_fermi_velocity_1e5_m_per_s": 4.75, "resistivity_times_mean_free_path_1e-16_ohm_m2": 9.83}, "structure": {"cell": {"a": 6.591}, "sites": [["Zr", "8c", 0.25, 0.25, 0.25], ["Mo", "4a", 0, 0, 0], ["Ir", "4b", 0.5, 0.5, 0.5]], "relaxed_in": "r²SCAN", "starting_structure": "a calculated one from the Alexandria database"}, "ground_state": {"method": "r²SCAN", "program": "dft", "energy_above_hull_meV_per_atom": 32, "magnetic_order": "none"}, "notes_on_the_results": {"notes": ["On their own k-mesh, these sums have 0.94 states per eV and atom at the Fermi level."]}, "run_times": {"this_property": ["r²SCAN single point with band energies, 5 runs (4 atoms, 9×9×9 k-mesh): from 6 s (bands at 45 k-points) to 10 s (bands at 320 k-points) on 4 vCPUs (AMD EPYC), summing to 40 s.", "BoltzTraP2, band interpolation and Boltzmann transport, 3 runs (4 atoms, 3 bands): from 9 s (45 irreducible k-points) to 13 s (256 irreducible k-points) on 4 vCPUs (AMD EPYC), summing to 33 s.", "Together these used 4.9 vCPU-minutes."]}}